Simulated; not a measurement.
{"formula": "CaPbMn2F8", "space_group": "Cmmm", "property": "magnetic ground state among collinear orders", "method": {"name": "r²SCAN+U (U = 1.7 eV on Mn)", "program": "dft", "known_error": "On oxides and halides with a U in our tests, it told rightly whether a magnet has a net moment or is an antiferromagnet in 158 of 184, missed measured ordered moments by 0.3 μB on average, and gave an order to 10 of 11 that really have none. Its competing phases and elements may have used any of our builds. Put on one zero, their energies agreed within 0.13 meV per atom in nine of ten, but about one magnetic run in fifty ended in another state."}, "notes": ["The moments are spins alone, and a site's is that within a sphere whose radius is about 0.4 of its atom's shortest bond.", "A label such as F1 counts that element's sites, in the structure's order.", "The values with spin–orbit coupling rest on a further run, with no atom moved and the spins started along c. All the others leave it out.", "In our tests on five chlorides and bromides, the gap in r²SCAN with a U was up to 1.5 eV too narrow. We have tested no fluoride, whose gap may be several eV too narrow.", "With spin–orbit coupling a gap in r²SCAN+U is usually too narrow, so it needn't be nearer the real one than the gap without."], "caution": "Some of these results are doubtful; see the notes after them.", "values": {"magnetic_order": "antiferromagnetic", "kind_of_order_is_decided_in_this_method": true, "net_moment_μB_per_formula_unit": 0.0, "site_moments_μB": {"Mn": [4.23, -4.23], "F1": [0.05, -0.05]}, "with_spin_orbit": {"sizes_of_spin_moments_μB": {"Mn": 4.23}}, "without_it_on_the_same_k_points": {"sizes_of_spin_moments_μB": {"Mn": 4.23}}, "list_of_orders": [{"order": "the ground state's order (spins opposed in none of the Mn–Mn pairs at 3.41 Å, all at 3.62 Å and all at 5.14 Å)", "energy_meV_per_magnetic_atom": -1.7}, {"order": "spins opposed in none of the Mn–Mn pairs at 3.41 Å, all at 3.62 Å and half at 5.14 Å", "energy_meV_per_magnetic_atom": -1.7}, {"order": "spins opposed in none of the Mn–Mn pairs at 3.41 Å, all at 3.62 Å and none at 5.14 Å", "energy_meV_per_magnetic_atom": -1.6}, {"order": "spins opposed in all of the Mn–Mn pairs at 3.41 Å, all at 3.62 Å and all at 5.14 Å", "energy_meV_per_magnetic_atom": -0.9}, {"order": "parallel spins", "energy_meV_per_magnetic_atom": 0}]}, "structure": {"cell": {"a": 7.226, "b": 7.324, "c": 7.028}, "sites": [["Ca", "2a", 0, 0, 0], ["Pb", "2d", 0, 0, 0.5], ["Mn", "4l", 0, 0.5, 0.2426], ["F", "4i", 0, 0.3128, 0], ["F", "4j", 0, 0.3287, 0.5], ["F", "8o", 0.2129, 0, 0.2317]], "relaxed_in": "r²SCAN+U (U = 1.7 eV on Mn)", "starting_structure": "a calculated one from the Alexandria database"}, "ground_state": {"method": "r²SCAN+U", "program": "dft", "energy_above_hull_meV_per_atom": 69}, "notes_on_the_results": {"notes": ["By their coarse meshes of k-points, the list's energies can be several meV off.", "Spins are parallel out to 3.41 Å, and opposed in all of the Mn–Mn pairs at 3.62 Å and in all at 5.14 Å.", "This is the lowest state found from 12 collinear starts. The list's distances and energies, per Mn, are from rougher runs with fewer k-points, on the structure relaxed from parallel spins. With the full k-points, and relaxed only where that promised a gain, this state lies 1.7 meV per Mn below parallel spins. Relaxing this order promised next to no gain, so its structure is the one to which the parallel start relaxed. The list leaves out further states, from −0.9 up."]}}